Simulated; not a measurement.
{"property": "capture of carriers at a defect's level", "host": "β-Si₃N₄", "formula": "Si3N4", "space_group": "P6_3/m", "defect": "C on a site of N next to Mg on a site of Si", "symbol": "C_N–Mg_Si", "level": "(-2/-3)", "lies_on": "site 2 of N's 2 kinds (3 Si at a mean 1.74 Å in the crystal)", "method": "Every value is calculated by DFT, and not measured, in our plane-wave PAW DFT code. Each is under its method's name: the screened hybrid HSE06; DD-r²SCAN, which is r²SCAN with a share of 1/ε∞ = 0.248 of unscreened exact exchange; the middle-range hybrid HISS; or plain r²SCAN, whose gap is too narrow. The cell has 168 sites, on r²SCAN's lattice, with one mean-value k-point and smooth cutoffs centred on 480 eV (HSE06 and HISS) and 510 eV (DD-r²SCAN and r²SCAN). Each charge's start came from a search of many sites, shapes and spins in r²SCAN and HSE06, on an earlier build. HSE06 relaxed those starts. To find two states that a downhill path joins, one charge's structure is then given the other charge and relaxed. Each method relaxed both states at those spins, and followed each along the line through the minima, with closed shells kept unpolarised. Lower electronic states were searched for at both minima's structures, and not at the other points. The points take a looser SCF tolerance than the default, which moved a test's energy by under 0.2 meV. Where the carrier leaves its orbital on the defect, the difference of the two curves is extended as a straight line. Levels have Kumagai and Oba's correction (Phys. Rev. B 89, 195205), and count from that method's own band edges. The ions beyond the cell are added, as a second vibration that a point charge displaces, to the relaxation energies, Huang–Rhys factors, light, barriers and cross-sections. Cross-sections follow Alkauskas, Yan and Van de Walle (Phys. Rev. B 90, 075202), on each method's anharmonic curves. All take HSE06's electron–phonon coupling with the bands within 26 meV of the edge, uncorrected for the cell's charge, and a point charge's Sommerfeld factor at HSE06's harmonic mean mass. That analysis is by our own code. There is no spin–orbit coupling, dispersion term, vibrational entropy or narrowing of the gap by vibrations.", "lab_check": {"result": "This kind missed most of the marks that were set before it was compared with measurements. Only its levels passed. The figures are HSE06's, mostly for Si, Ge and GaN, and no gate oxide or silicon nitride was checked.", "levels": "Passed in HSE06 and DD-r²SCAN, and missed in the other two. 55 of 57 were found, and missed by 0.13 eV on average (10% of the gap), and by up to 0.67. DD-r²SCAN's missed by 0.13, HISS's by 0.18 and r²SCAN's by 0.28. Differences within a host missed by 0.14 eV, which is 90% of their mean size, though those over 0.2 eV had the right sign in 93% of pairs. The only three in oxides (Ga₂O₃ and ZnO) were all about 0.4 eV too shallow (34 to 71% of their depth). HSE06's gaps of GaN and AlN are 8% too narrow, and the other hybrids' 5 to 16% too wide. Oxides' gaps may be further off.", "relaxation_energies": "Missed. 20 were too large by 0.17 eV on average (53% of the measured mean), as an offset and not a factor, and the other hybrids' were larger still. In GaN about 0.07 eV of that comes from how the measured ones are defined. Changes within a host were good to 28%, and those over 0.1 eV had the right sign in 96% of pairs. Ten phonon energies were 37% too low, largely as they leave out the ions beyond the cell.", "light": "Missed. All 16 energies were too low, by 0.45 eV on average (17%; DD-r²SCAN's missed by 12% and HISS's by 11%) and by up to 1.3 in ZnO, though changes over 0.2 eV within a host all had the right sign. Ten widths in GaN were within 11% on average, but their order was unreliable.", "cross_sections": "Missed badly. 30 of 44 got a value. The 16 that release under three times their relaxation energy were off by a median factor of 10, and by up to 10⁵. The other 14 were off by a median factor of about 6,000, and by up to 10¹⁰ or more, nearly all too low, as were all 7 at attractive centres.", "barriers": "Missed. The cross-sections' own had a value for only 11, which missed by 0.02 eV on average, or as much as their size. Of the 16 classical barriers on the curves, 8 were under 0.1 eV, and the rest were 0.12 to 2.3 eV. So a high barrier or a small cross-section here doesn't show that the real capture is slow."}, "known_error": "A random sample, of 69 levels of 25 defects, was repeated in HSE06 in a cell about twice as large, at one k-point. In gaps over 2 eV the levels moved by 0.3% of the gap on average, the relaxation energies by 1.5% of their mean and the barriers by 5% of theirs. In narrower gaps those were 1.3%, 7% and 27%, the last mostly in a few cases. Cross-sections typically moved under twofold, but at worst by over 10⁵ (in Ge). By the later, fuller set of those repeats, about one in nine distances between the minima, and one in seven Huang–Rhys factors, moved by 10% or more. Searching 26 crossings in all coordinates changed their barriers by about 20% of their mean, and lowered 5 by over 0.1 eV. In a small cell, VASP's HSE06 repeated 172 sums of the two relaxation energies to 0.3% of their mean in the wider gaps, and to 0.5% in the narrower. In one more it ended in another electronic state, and was 55% higher. A barrier that rests on an extended curve is rough. Searching 61 defects again, with three times the random moves, found a lower state at 7 of their 183 stable charges (4%).", "definitions": "Q is the mass-weighted distance along the straight line from the higher charge's minimum (x = 0) to the lower's (x = 1). A charge's relaxation energy is its energy at the other's structure above its own minimum. Its phonon energy is from the cell's curvature along Q about that minimum, and its Huang–Rhys factor counts the phonons in its relaxation. A barrier on the curves is the least classical energy at which the two states meet, with the carrier at its band's edge. Tunnelling or a crossing off the line can make a real activation energy far lower, and a repulsive centre's field adds to it. Marcus's is (released − λ)²/4λ, for the mean relaxation energy λ, where the two are within twofold. A capture is inverted if it releases more than the final charge's relaxation energy. Light's energies are vertical ones, between the level and that band's edge. They're given where they lie in the gap and both charges keep the carrier on the defect, and don't show that it glows. A width is at half height, for a Gaussian. It takes one vibration along the line for all those in the cell, and so is narrower than they would give wherever soft and stiff ones both take part. A cross-section is for direct capture by many phonons alone, into one final structure, and is the coefficient over √(3kT/m), with the density-of-states mass. It leaves out capture through excited or hydrogen-like states, other vibrations, Auger capture and light, so a real one can be far larger. The carrier is taken to be in its band, though many oxides trap holes by themselves. A host's atom between the sites, with an empty site beside it, has sometimes just swung aside by about 1 Å, with its bonds whole. A small v is a vacancy.", "notes_with_values_in_HSE06_unless_they_name_another_method": ["Some of these results are doubtful; see the notes after them."], "band_gap_eV": {"HSE06": 5.77, "DD-r²SCAN": 6.95, "HISS": 6.62, "r²SCAN": 4.99}, "level_above_valence_band_eV": {"HSE06": 3.84, "DD-r²SCAN": 4.53, "HISS": 4.52, "r²SCAN": 3.25}, "distance_between_the_minima_u½Å": {"HSE06": 1.09, "DD-r²SCAN": 1.02, "HISS": 1.02, "r²SCAN": 1.05}, "longest_move_of_an_atom_Å": {"HSE06": 0.08, "DD-r²SCAN": 0.08, "HISS": 0.08, "r²SCAN": 0.08}, "part_of_each_relaxation_energy_from_ions_beyond_the_cell_eV": 0.21, "states": [{"charge": -2, "net_spin_μB": 1, "structure_in_HSE06": "One C lies on a 3-fold site of N, with 2 Si at 1.74 Å and 1 Mg at 2.03 Å. One Mg lies on a 4-fold site of Si, with 3 N at 1.93 to 1.94 Å and 1 C at 2.03 Å. Those two atoms are 2.03 Å apart.", "relaxation_energy_eV": {"HSE06": 0.81, "DD-r²SCAN": 0.83, "HISS": 0.85, "r²SCAN": 0.77}, "phonon_energy_meV": {"HSE06": 65, "DD-r²SCAN": 70, "HISS": 71, "r²SCAN": 65}, "Huang_Rhys_factor": {"HSE06": 11.0, "DD-r²SCAN": 11.0, "HISS": 11.0, "r²SCAN": 10.0}}, {"charge": -3, "net_spin_μB": 0, "structure_in_HSE06": "One C lies on a 3-fold site of N, with 2 Si at 1.68 Å and 1 Mg at 1.96 Å. One Mg lies on a 4-fold site of Si, with 1 C at 1.96 Å and 3 N at 1.96 Å. Those two atoms are 1.96 Å apart.", "relaxation_energy_eV": {"HSE06": 0.8, "DD-r²SCAN": 0.82, "HISS": 0.84, "r²SCAN": 0.77}, "phonon_energy_meV": {"HSE06": 65, "DD-r²SCAN": 71, "HISS": 73, "r²SCAN": 67}, "Huang_Rhys_factor": {"HSE06": 11.0, "DD-r²SCAN": 10.0, "HISS": 10.0, "r²SCAN": 10.0}}], "electron_capture": {"reaction": "C_N–Mg_Si(-2) + e⁻ → C_N–Mg_Si(-3)", "centre": "repulsive", "energy_released_eV": {"HSE06": 1.93, "DD-r²SCAN": 2.42, "HISS": 2.11, "r²SCAN": 1.74}, "Marcus's_barrier_eV": {"HSE06": 0.39, "DD-r²SCAN": 0.77, "HISS": 0.47, "r²SCAN": 0.3}, "emitted_light_eV": {"HSE06": 1.13, "DD-r²SCAN": 1.6, "HISS": 1.27, "r²SCAN": 0.97}, "its_width_at_0_K_eV": {"HSE06": 0.59, "DD-r²SCAN": 0.62, "HISS": 0.63, "r²SCAN": 0.59}, "absorbed_light_that_frees_the_carrier_eV": {"HSE06": 2.74, "DD-r²SCAN": 3.25, "HISS": 2.96, "r²SCAN": 2.51}, "doubts_on_the_cross_section": "A point charge overstates the repulsion of so heavy or weakly screened a carrier.", "direct_multiphonon_cross_section_at_300_K_cm²": {"HSE06": 7.3e-24, "DD-r²SCAN": "under 1e-24", "HISS": 2.6e-24, "r²SCAN": 3e-23}, "in_HSE06": {"coupling_eV_per_u½Å": 0.012, "coupling_taken_at": "C_N–Mg_Si(-3)", "Sommerfeld_factor_at_300_K": 1.1e-05, "coefficient_at_300_K_cm³_per_s": 1e-16, "cross_section_cm²": {"150 K": "under 1e-24", "450 K": 6.6e-23}, "its_activation_energy_near_300_K_eV": 0.14}}, "hole_capture": {"reaction": "C_N–Mg_Si(-3) + h⁺ → C_N–Mg_Si(-2)", "centre": "attractive", "energy_released_eV": {"HSE06": 3.84, "DD-r²SCAN": 4.53, "HISS": 4.52, "r²SCAN": 3.25}, "barrier_rests_on_an_extended_curve_in": "HSE06, DD-r²SCAN and r²SCAN", "barrier_on_the_curves_eV": {"HSE06": "over 2.5", "DD-r²SCAN": "over 2.5", "HISS": "over 2.5"}, "Marcus's_barrier_eV": {"HSE06": "over 2.5", "DD-r²SCAN": "over 2.5", "HISS": "over 2.5", "r²SCAN": 1.99}, "emitted_light_eV": {"HSE06": 3.03, "DD-r²SCAN": 3.7, "HISS": 3.67, "r²SCAN": 2.48}, "its_width_at_0_K_eV": {"HSE06": 0.61, "DD-r²SCAN": 0.63, "HISS": 0.64, "r²SCAN": 0.59}, "absorbed_light_that_frees_the_carrier_eV": {"HSE06": 4.64, "DD-r²SCAN": 5.35, "HISS": 5.36, "r²SCAN": 4.02}, "doubts_on_the_cross_section": "In HSE06 the capture releases over three times its relaxation energy, where one vibration gives far too little, and other routes usually take over. An attractive centre often captures much faster through its hydrogen-like states.", "direct_multiphonon_cross_section_at_300_K_cm²": {"HSE06": "under 1e-24", "DD-r²SCAN": "under 1e-24", "HISS": "under 1e-24", "r²SCAN": 1.6e-23}, "in_HSE06": {"coupling_eV_per_u½Å": 0.053, "coupling_taken_at": "C_N–Mg_Si(-2)", "Sommerfeld_factor_at_300_K": 62.0}}, "agreement_between_methods": {"the_level_lies": {"in the gap's upper half": "HSE06, DD-r²SCAN, HISS and r²SCAN"}, "the_lower_barrier_on_the_curves_is": {"the electron's": "HSE06, DD-r²SCAN, HISS and r²SCAN"}, "the_electron's_capture_is": {"inverted": "HSE06, DD-r²SCAN, HISS and r²SCAN"}, "the_hole's_capture_is": {"inverted": "HSE06, DD-r²SCAN, HISS and r²SCAN"}, "range_of_λ_among_the_hybrids_as_percent_of_its_mean": 5}, "atoms_in_HSE06": {"orbital_that_takes_the_carrier": "By Löwdin's projections at x = 0.5 and one k-point, which can make like atoms differ, it has 71% on C1 (mostly p), and 1% on the half of the atoms that is furthest from the defect.", "bonds_and_near_distances_that_change_most_Å_from_-2_to_-3": ["C1–Mg1 2.028 → 1.961", "Si1–C1 1.744 → 1.682", "Si2–C1 1.744 → 1.682", "N6–Si3 1.752 → 1.793", "Si1–N5 1.749 → 1.781", "Si2–N4 1.749 → 1.781"], "columns": "atom | place at x = 0, in Å from the defect's middle | move to x = 1, in Å | moments at x = 0 and 1, in μB | Bader charges likewise", "nearest_atoms": ["C1 | -0.12 1.01 0.00 | -0.08 -0.03 0.00 | 0.60 0.00 | -2.26 -2.86", "Mg1 | 0.12 -1.01 0.00 | 0.03 0.06 0.00 | 0.04 0.00 | 1.68 1.68", "Si1 | -0.12 1.91 -1.50 | -0.01 -0.04 0.07 | 0.08 0.00 | 3.13 3.10", "Si2 | -0.12 1.91 1.50 | -0.01 -0.04 -0.07 | 0.08 0.00 | 3.13 3.10", "N1 | -1.73 -1.59 -0.01 | 0.03 -0.01 0.00 | 0.01 0.00 | -2.38 -2.39", "N2 | 1.03 -1.37 1.68 | -0.02 -0.06 0.01 | 0.01 0.00 | -2.38 -2.39", "N3 | 1.03 -1.37 -1.68 | -0.02 -0.06 -0.01 | 0.01 0.00 | -2.38 -2.39", "N4 | -1.52 2.96 1.52 | 0.00 0.02 0.04 | 0.02 0.00 | -2.40 -2.40", "N5 | -1.51 2.95 -1.52 | 0.00 0.02 -0.03 | 0.02 0.00 | -2.40 -2.40", "Si3 | -2.91 -0.46 0.00 | 0.06 0.03 0.00 | 0.01 0.00 | 3.19 3.18", "N6 | -4.40 -1.39 0.00 | 0.04 0.00 0.00 | 0.00 0.00 | -2.40 -2.40"]}, "curves_in_HSE06": {"columns": "x | Q in u½Å | the cell's energy in eV above its own minimum, of C_N–Mg_Si(-2) | of C_N–Mg_Si(-3). Brackets mark a point that the curve leaves out, as one charge's electrons are changing their state there or before it, and a dash one that wasn't obtained.", "points": ["-2.12 | -2.32 | 2.591 | 5.307", "-1.55 | -1.69 | 1.394 | 3.622", "-1.00 | -1.10 | 0.596 | 2.295", "-0.48 | -0.53 | 0.138 | 1.278", "0.00 | 0.00 | 0.000 | 0.591", "0.25 | 0.27 | 0.038 | 0.335", "0.50 | 0.55 | 0.151 | 0.150", "0.75 | 0.82 | 0.341 | 0.038", "1.00 | 1.09 | 0.608 | 0.000", "1.48 | 1.62 | 1.335 | 0.143", "1.99 | 2.17 | 2.388 | 0.603", "2.50 | 2.73 | 3.714 | 1.402", "3.04 | 3.32 | (5.223) | 2.601"]}, "host_crystal": {"primitive_cell_Å": ["0.0000 0.0000 -2.9061", "3.8027 -6.5865 0.0000", "-7.6055 0.0000 0.0000"], "supercell_matrix": [[0, 2, 1], [0, 1, -1], [-4, -1, 0]], "nearest_image_Å": 13.2, "means_over_directions_in_r²SCAN": {"optical_permittivity": 4.02, "static_permittivity": 7.75, "mean_longitudinal_optical_phonon_meV": 130}, "masses_of_one_band_and_valley_in_HSE06": {"electron": {"density_of_states": 0.71, "harmonic_mean": 0.47}, "hole": {"density_of_states": 1.0, "harmonic_mean": 0.96}}}, "notes_on_the_results": {"notes_with_values_in_HSE06_unless_they_name_another_method": ["This C_N–Mg_Si(-3) lies 0.46 eV above the lowest that was found at that charge, and so is metastable. The level between the two charges' lowest states is at 3.38 eV from the valence band's edge.", "In the search for starts this pair at -2 and -3 lay above its separated parts at every Fermi level, so there it isn't bound, and would last only while they can't move."]}, "run_times": ["HSE06 relaxation and search for lower electronic states in our DFT code, 4 runs (168 atoms): 18 to 28 s each on one H100.", "HSE06 in our DFT code: both charges' relaxations, the points of both curves, and the searches for lower electronic states (168 atoms): 172 s on one H100.", "HSE06 relaxation of the perfect supercell, and band edges in the primitive cell, in our DFT code (168 atoms): 27 s on one H200.", "HSE06 electron–phonon couplings with the band edges in our DFT code (168 atoms): 122 s on one H100.", "DD-r²SCAN in our DFT code: both charges' relaxations, the points of both curves, and the searches for lower electronic states (168 atoms): 158 s on one H100.", "DD-r²SCAN relaxation of the perfect supercell, and band edges in the primitive cell, in our DFT code (168 atoms): 17 s on one H200.", "HISS in our DFT code: both charges' relaxations, the points of both curves, and the searches for lower electronic states (168 atoms): 188 s on one H100.", "HISS relaxation of the perfect supercell, and band edges in the primitive cell, in our DFT code (168 atoms): 37 s on one H200.", "r²SCAN in our DFT code: both charges' relaxations, the points of both curves, and the searches for lower electronic states (168 atoms): 591 s on 32 vCPUs (AMD EPYC 9755).", "r²SCAN relaxation of the perfect supercell, and band edges in the primitive cell, in our DFT code (168 atoms): 12 s on 32 vCPUs (AMD EPYC)."]}